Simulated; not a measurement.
{"material": "Sc on AlGaAs₂(001)", "family": "semiconductors under one contact", "design": {"semiconductor": "AlGaAs2", "face": "(001)", "contact": "Sc"}, "name": "Sc on AlGaAs₂(001)", "semiconductor": "AlGaAs2", "semiconductor_face": "(001)", "contact": "Sc", "contact_structure": "hcp", "contact_space_group": "P6_3/mmc", "spin": "none, so any magnetic order is left out", "terminating_element": null, "segregated_element": null, "method": "Periodic cells of alternating semiconductor and contact, each with two interfaces and its own orientation of the contact, which takes the strain. The learned potential PET-MAD chose each cell's endings and arrangement. Our DFT code then relaxed all but the semiconductor's middle in r²SCAN (PAW, 480 eV). A barrier joins r²SCAN's Fermi level to the bulk's HSE06 band edges through the electrostatic potential in that middle, with spin–orbit coupling in the valence edge. It and the interface energy are means of the cell's two interfaces. The interface energy is against the bulk semiconductor and the strained contact, whose strain energy is the learned potential's, at the chemical potentials given, which are in the middle of any range that is left free, and against the pure element for any added atoms. That with no reservoir has each cell at the potentials that favour it least, of those that the two crystals allow with the difference between the two mixed elements held as given. A relaxation has settled once its forces are under 0.12 eV/Å and the next step promises under 0.03 eV, or once they are under 0.35 eV/Å and two steps have gained under 0.03 eV.", "check_against_measurements": {"summary": "The calculated electron barriers were compared with 84 published values, for cleanly laid metals and a few silicides on 16 semiconductors, and their difference between two semiconductors under one contact was 0.42 eV off (root mean square), or 0.38 eV without two partly finished cases. Diamond, SiC, GaN and ZnO were then set aside, as their barriers had been 0.6 to 1.2 eV off in separate checks of changing the contact, and on the other eleven it was 0.30 eV off, against 0.58 eV for predicting none, with barriers that were 0.16 eV too low on average, and nearly 0.4 eV on ZnS, ZnTe and CdTe. The difference between two contacts on one III–V crystal was worse than predicting none, and so was that between two nitrides or other such compounds on Si or Ge. On Ge, counting a later comparison, six of the seven contacts that were calculated under 0.35 eV measure 0.49 to 0.60. The ordered alloys, InAs, GaSb, AlSb, AlP, BP, BAs, BeTe, CdSe, the polar faces of CdS, compound contacts on any of these but Si and Ge, hole barriers, interface energies and the effect of changing the face are unchecked.", "properties": {"electron barrier": {"bar": "missed, with an error in a change of 0.42 eV, against a bar of 0.40 and 1.50 for predicting no change, once two partly finished cases are counted", "least_change_taken_as_resolved": "0.45 eV"}}, "failed": {"a barrier's change between two contacts on one III–V crystal": "an error in a change of 0.22 eV, against a bar of 0.40 and 0.17 for predicting no change", "a barrier's change between two nitrides or other such compounds on Si or Ge": "an error in a change of 0.36 eV, against a bar of 0.40 and 0.26 for predicting no change"}}, "notes": ["arsenic's chemical potential is against its layers as r²SCAN relaxed them, which lie much further apart than in grey arsenic", "every interface is clean and at 0 K; the search lets the outer 3 to 4 Å of each crystal mix, which for a reactive metal can take up most or all of the contact, as that may be only 11 Å thick", "the search is short and can miss the lowest arrangement, and the barriers have no image lowering or band bending", "the k-mesh is shifted to leave out the zone's centre, so states at a band's very edge aren't sampled; a negative barrier means that the Fermi level lies in the band, and its size is rough", "VASP supplied the band edges' small steps from the k-mesh to the true extrema, and the spin–orbit shift", "the two mixed elements' chemical potentials differ as the energies of formation of AlAs and GaAs do, or as nearly as the contact allows", "AlGaAs₂ is an ordered crystal, which stands for the alloy with equal parts", "a parent compound's calculated gap is 0.2 to 0.4 eV too narrow, so this crystal's is probably narrower than the real alloy's"], "caution": "Some of these results are doubtful; see the notes after them.", "electron_barrier_eV": 0.49, "hole_barrier_eV": 1.25, "hse06_band_gap_eV": 1.74, "interface_energy_J_per_m2": -2.66, "interface_energy_with_no_reservoir_J_per_m2": -2.43, "values_are": "means over the cells", "cells_without_a_result": 0, "barrier_standard_error_eV": 0.22, "barrier_standard_error_is": "from the difference between a cell's two interfaces", "chemical_potentials_against_the_elements_eV": {"Al": -0.79, "Ga": -0.45, "As": -0.45, "Sc": 0.0}, "cells": [{"contact_face": "(0001)", "contact_strains_percent": [2.3, -1.5], "area_angstrom2": 48.4, "formula": "Al12As27Ga12Sc31", "electron_barrier_eV": 0.49, "hole_barrier_eV": 1.25, "interface_energy_J_per_m2": -2.66, "rough_electron_barriers_at_the_semiconductors_upper_and_lower_faces_from_the_field_in_its_middle_eV": [0.27, 0.71], "depth_of_the_deepest_atom_whose_bonding_differs_from_the_bulks_angstrom": 5.7, "k_mesh": [6, 4, 1], "largest_force_eV_per_angstrom": 0.031, "relaxation_settled": true, "thickest_mixed_layer_angstrom": 4.9, "contact_atoms": 31, "contact_atoms_over_3.6_angstrom_from_the_semiconductors": 10, "structure_from_the_learned_potential": {"lattice_angstrom": [[4.015, 4.015, 0.0], [-8.029, 4.015, 0.0], [-0.742, -1.459, 38.449]], "species": ["Sc", "Sc", "Sc", "Sc", "Sc", "As", "As", "As", "Sc", "Sc", "Sc", "Al", "As", "As", "Sc", "As", "Al", "Al", "Sc", "Ga", "Ga", "Ga", "As", "As", "As", "Al", "Al", "Al", "As", "As", "As", "Ga", "Ga", "Ga", "As", "As", "As", "Al", "Al", "Al", "As", "As", "As", "Ga", "Ga", "Ga", "As", "As", "As", "Al", "Al", "Al", "As", "As", "As", "Ga", "Ga", "Ga", "Sc", "Sc", "Sc", "Sc", "Sc", "Sc", "As", "As", "As", "Sc", "Sc", "Sc", "Sc", "Sc", "Sc", "Sc", "Sc", "Sc", "Sc", "Sc", "Sc", "Sc", "Sc", "Sc"], "cartesian_positions_angstrom": [[-0.976, 3.865, -15.268], [-6.52, 5.384, -14.97], [2.128, 4.766, -14.989], [-3.539, 6.428, -14.911], [-4.178, 3.059, -14.917], [-2.081, 2.793, -13.109], [2.095, 2.955, -12.869], [-6.097, 3.177, -12.785], [-0.168, 4.984, -12.289], [-0.09, 1.038, -12.195], [-3.918, 4.768, -11.981], [2.535, 2.829, -10.376], [-3.726, 2.445, -10.146], [-1.949, 4.559, -10.04], [-6.247, 3.355, -9.951], [-0.213, 1.08, -9.438], [0.384, 3.796, -9.338], [-4.041, 5.23, -8.745], [-2.072, 2.506, -8.043], [-4.05, 7.496, -7.321], [-4.295, 3.413, -6.928], [-0.006, 4.685, -6.987], [-6.222, 3.996, -5.661], [2.065, 4.03, -5.753], [-2.038, 4.02, -5.675], [-2.007, 6.022, -4.256], [2.007, 2.007, -4.256], [-2.007, 2.007, -4.256], [0.0, 6.022, -2.844], [-4.015, 6.022, -2.844], [0.0, 2.007, -2.844], [-4.015, 4.015, -1.422], [0.0, 0.0, -1.422], [0.0, 4.015, -1.422], [-6.022, 4.015, 0.0], [2.007, 4.015, 0.0], [-2.007, 4.015, 0.0], [-2.007, 6.022, 1.411], [2.007, 2.007, 1.411], [-2.007, 2.007, 1.411], [0.0, 6.022, 2.822], [-4.015, 6.022, 2.822], [0.0, 2.007, 2.822], [-4.015, 4.015, 4.245], [0.0, 0.0, 4.245], [0.0, 4.015, 4.245], [-6.022, 4.01, 5.694], [2.008, 4.01, 5.694], [-2.007, 4.011, 5.694], [2.003, 2.003, 7.076], [-2.007, 6.018, 7.076], [-2.008, 2.003, 7.076], [-4.018, 6.003, 8.54], [0.001, 5.996, 8.545], [-0.004, 1.991, 8.548], [-4.028, 3.995, 10.141], [3.994, 3.996, 10.152], [-0.013, 3.998, 10.167], [-2.019, 6.007, 10.603], [-6.035, 5.999, 10.605], [-2.017, 2.0, 10.626], [-4.022, 4.024, 12.821], [-4.01, 8.019, 12.828], [0.008, 4.003, 12.843], [-2.035, 5.999, 13.349], [-6.06, 5.953, 13.357], [-1.967, 2.064, 13.406], [0.059, 1.922, 15.515], [-2.208, 4.206, 15.523], [-5.642, 3.552, 15.564], [-4.654, 6.574, 15.606], [0.892, 5.148, 15.715], [-4.153, 4.821, 18.171], [-0.995, 5.664, 18.192], [1.474, 3.201, 18.175], [-7.379, 4.044, 18.171], [-1.735, 2.446, 18.236], [-5.493, 3.483, 20.861], [-2.337, 4.344, 20.828], [0.153, 1.843, 20.79], [-4.721, 6.721, 20.847], [0.863, 5.065, 20.735]]}, "structure_relaxed_in_r2scan": {"lattice_angstrom": [[4.015, 4.015, 0.0], [-8.029, 4.015, 0.0], [-0.805, -1.319, 38.354]], "species": ["Sc", "Sc", "Sc", "Sc", "Sc", "As", "As", "As", "Sc", "Sc", "Sc", "Al", "As", "As", "Sc", "As", "Al", "Al", "Sc", "Ga", "Ga", "Ga", "As", "As", "As", "Al", "Al", "Al", "As", "As", "As", "Ga", "Ga", "Ga", "As", "As", "As", "Al", "Al", "Al", "As", "As", "As", "Ga", "Ga", "Ga", "As", "As", "As", "Al", "Al", "Al", "As", "As", "As", "Ga", "Ga", "Ga", "Sc", "Sc", "Sc", "Sc", "Sc", "Sc", "As", "As", "As", "Sc", "Sc", "Sc", "Sc", "Sc", "Sc", "Sc", "Sc", "Sc", "Sc", "Sc", "Sc", "Sc", "Sc", "Sc"], "cartesian_positions_angstrom": [[-0.876, 3.688, -15.125], [-6.517, 5.227, -14.993], [2.123, 4.688, -14.999], [-3.544, 6.295, -14.953], [-4.172, 2.97, -14.898], [-2.16, 2.728, -13.026], [1.869, 2.912, -12.922], [-6.137, 3.136, -12.844], [-0.167, 4.993, -12.184], [-0.178, 0.95, -12.155], [-3.99, 4.777, -11.962], [2.279, 2.568, -10.44], [-3.841, 2.596, -10.096], [-1.941, 4.659, -10.012], [-6.376, 3.347, -10.006], [-0.062, 1.328, -9.358], [0.42, 3.951, -9.271], [-4.1, 5.19, -8.792], [-2.088, 2.568, -8.13], [-4.048, 7.55, -7.38], [-4.281, 3.492, -6.865], [0.002, 4.785, -6.924], [-6.256, 4.001, -5.627], [2.07, 4.029, -5.735], [-2.018, 4.025, -5.656], [-2.007, 6.022, -4.256], [2.007, 2.007, -4.256], [-2.007, 2.007, -4.256], [0.0, 6.022, -2.844], [-4.015, 6.022, -2.844], [0.0, 2.007, -2.844], [-4.015, 4.015, -1.422], [0.0, 0.0, -1.422], [0.0, 4.015, -1.422], [-6.022, 4.015, 0.0], [2.007, 4.015, 0.0], [-2.007, 4.015, 0.0], [-2.007, 6.022, 1.411], [2.007, 2.007, 1.411], [-2.007, 2.007, 1.411], [0.0, 6.022, 2.822], [-4.015, 6.022, 2.822], [0.0, 2.007, 2.822], [-4.015, 4.015, 4.245], [0.0, 0.0, 4.245], [0.0, 4.015, 4.245], [-6.021, 4.007, 5.671], [2.008, 4.008, 5.673], [-2.007, 4.008, 5.672], [2.007, 1.998, 7.067], [-2.004, 6.015, 7.066], [-2.002, 2.0, 7.068], [-4.012, 6.01, 8.509], [0.005, 5.996, 8.513], [0.003, 1.991, 8.512], [-4.006, 3.992, 10.113], [4.034, 4.004, 10.134], [-0.007, 3.987, 10.144], [-2.001, 6.004, 10.617], [-6.01, 6.0, 10.626], [-2.002, 1.98, 10.642], [-4.002, 3.988, 12.783], [-4.017, 8.016, 12.797], [0.052, 3.984, 12.806], [-2.019, 5.992, 13.35], [-6.037, 5.906, 13.371], [-1.934, 2.068, 13.406], [0.048, 1.933, 15.494], [-2.196, 4.219, 15.493], [-5.644, 3.578, 15.549], [-4.644, 6.602, 15.604], [0.817, 5.221, 15.667], [-4.167, 4.83, 18.174], [-1.026, 5.685, 18.165], [1.453, 3.247, 18.144], [-7.403, 4.08, 18.175], [-1.757, 2.468, 18.228], [-5.512, 3.49, 20.745], [-2.343, 4.336, 20.802], [0.13, 1.866, 20.739], [-4.745, 6.739, 20.732], [0.858, 5.098, 20.658]]}}], "notes_on_the_results": {"notes": ["in cell 1 the two interfaces together are rich in the semiconductor's anions, as the search could choose among a face's endings and add atoms; a real contact with fewer to draw on could have another barrier", "in its cell the two crystals have mixed, so the interface isn't abrupt: the barrier there is that of the mixed layer found, and not of the contact's own crystal and face, and the interface energy includes the heat of that reaction, as far as this thin cell and short search let it go", "the search could add or remove atoms at the chemical potentials given, as if from a reservoir, and the interface energy includes what that gained; had the two crystals been their only source, with pure elements left over or the alloy's proportions shifted, the same cells would give −2.43 J/m², or less if those elements reacted in turn", "along (001) this ordered alloy is a stack of pure planes, and the search tried only three of each face's four endings, so which parent compound's layer meets the contact, and a surplus of up to a plane, may come from that limit or from only a slight preference"]}, "run_times": ["structure search with the learned potential PET-MAD, 2 runs (82 to 141 atoms): 332 to 625 s each on 16 vCPUs (AMD EPYC).", "r²SCAN relaxation in our DFT code (82 atoms): 135 s on 16 vCPUs (AMD EPYC).", "r²SCAN single point in our DFT code (82 atoms): 291 s on 16 vCPUs (AMD EPYC)."]}